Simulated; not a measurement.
{"formula": "Cs2EuBr4", "space_group": "I4/mmm", "property": "magnetic ground state among collinear orders", "method": {"name": "r²SCAN+rVV10", "program": "dft", "known_error": "On compounds whose moments are Eu's in our tests, it told rightly whether a magnet has a net moment or is an antiferromagnet in 40 of 65, gave a net moment to 25 of the 51 antiferromagnets, and gave moments to all 6 that have no magnetic order. Its competing phases and elements may have used any of our builds. Put on one zero, their energies agreed within 0.13 meV per atom in nine of ten, but about one magnetic run in fifty ended in another state."}, "notes": ["The moments are spins alone, and a site's is that within a sphere whose radius is about 0.4 of its atom's shortest bond.", "r²SCAN can make the volume of a compound of divalent Eu 5% too small.", "r²SCAN puts europium's filled 4f states too high, so the real gap may be much wider than r²SCAN's."], "caution": "Some of these results are doubtful; see the notes after them.", "structure": {"cell": {"a": 5.814, "c": 18.002}, "sites": [["Cs", "4e", 0, 0, 0.3604], ["Eu", "2a", 0, 0, 0], ["Br", "4c", 0, 0.5, 0], ["Br", "4e", 0, 0, 0.1652]], "relaxed_in": "r²SCAN+rVV10", "starting_structure": "a calculated one, made by putting other elements into a structure from the Materials Project or the Crystallography Open Database and relaxing it with the learned potential PET-OMat"}, "values": {"magnetic_order": "ferromagnetic", "kind_of_order_is_decided_in_this_method": false, "net_moment_μB_per_formula_unit": 7.0, "magnetisation_T": 0.27, "site_moments_μB": {"Eu": 6.87}, "list_of_orders": [{"order": "parallel spins", "energy_meV_per_magnetic_atom": 0}, {"order": "spins opposed in none of the Eu–Eu pairs at 5.81 Å and all at 9.90 Å", "energy_meV_per_magnetic_atom": 0.0}, {"order": "spins opposed in half of the Eu–Eu pairs at 5.81 Å and half at 9.90 Å", "energy_meV_per_magnetic_atom": 0.9}, {"order": "spins opposed in 3/4 of the Eu–Eu pairs at 5.81 Å and half at 9.90 Å", "energy_meV_per_magnetic_atom": 1.2}, {"order": "spins opposed in all of the Eu–Eu pairs at 5.81 Å and half at 9.90 Å", "energy_meV_per_magnetic_atom": 1.6}]}, "ground_state": {"method": "r²SCAN+rVV10", "program": "dft", "energy_above_hull_meV_per_atom": 41}, "notes_on_the_results": {"notes": ["By their coarse meshes of k-points, the list's energies can be several meV off.", "The magnetic order is undecided, since the lowest states are too close to rank with confidence. One of them has opposed spins and no net moment, and the values are for another. The pairs that Br bridges at over 140° are Eu–Br–Eu at 5.81 Å (180°).", "This is the lowest state found from five collinear starts. The list's distances and energies, per Eu, are from rougher runs with fewer k-points, on the structure relaxed from parallel spins. With the full k-points, and relaxed only where that promised a gain, the best other state lies within 0.1 meV per Eu of it. In the rougher runs, an opposed order at +1.6 meV per Eu has a gap in r²SCAN+rVV10 that is 0.06 eV wider than parallel spins'."]}}